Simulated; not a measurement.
{"material": "amorphous Ge₃₅Sn₁₂S₅₃", "family": "infrared chalcogenide glasses", "design": {"base": "S", "second": "Ge", "second_percent": 35, "third": "Sn", "third_percent": 12, "fourth": null, "fourth_percent": 0}, "nominal_atomic_percent": {"Ge": 35.0, "S": 53.0, "Sn": 12.0}, "method": "One cell of this glass, which learned potentials quenched from the melt and DFT then relaxed. One cell's values scatter about the glass's. The melts were cooled under a load, which was chosen to bring six trial glasses near their measured densities. So fast a quench leaves more disorder than a real glass has, and the composition may really crystallise or unmix. VASP then calculated the cells in r²SCAN+rVV10 at one k-point, without spin. A cell counts as relaxed if no force is over 0.15 eV/Å. A learned potential proposes how the ions follow a strain or a field, and directions in which it slides are pinned. That can leave one cell's modulus a fifth too high. The moduli are Voigt's averages, an upper bound. Neighbours are counted within 0.4 Å of the sum of their covalent radii but not across four-membered rings, and their means are over the atoms. The mean bond length averages each kind of bond's median. The formation energy is from the elements' crystals and molecules, whose runs had their own cutoff and k-meshes, with no correction. The electrons' responses are plain r²SCAN's. The spectrum is of independent electrons on a finer mesh, with the empty bands raised by HSE06's shift. Tauc's line is fitted where α is 100,000 to 400,000 per cm. The index is at 1550 nm, from that spectrum alone. The index leaves out the defects' absorption, below the Tauc gap or under 0.25 eV in r²SCAN. A nearly gapless cell's index can be a fifth from the others'.", "check_against_measurements": {"summary": "Against measurements on chalcogenide films and glasses, this method's mean error, and its root-mean-square error in a change, were: density 3% low and 4% (32 cases, and 1 with no value); Young's modulus 14% low and 20% (32 cases); index 7% high and 11% (18 cases); dielectric constant κ 4% high and 24% (8 cases, and 2 with no value); Tauc gap 22% low and 29% (27 cases). Over amorphous materials of all sorts, they were 1% high and 2% for 50 bond lengths, and 1% high and 13% for 53 coordination numbers. Between like materials the Tauc gap did no better than predicting no change. There were too few cases to judge dielectric constant κ. No formation energy or thermal conductivity was compared.", "properties": {"density": {"bar": "met", "least_change_taken_as_resolved": "10%"}, "Young's modulus": {"bar": "missed, with an error in a change of 20%, against a bar of 13% and 44% for predicting no change", "least_change_taken_as_resolved": "22%"}, "refractive index": {"bar": "missed, with an error in a change of 11%, against a bar of 3.5% and 22% for predicting no change", "least_change_taken_as_resolved": "13%"}, "mean bond length": {"bar": "missed, with an error in a change of 2.7% among films, against a bar of 2% and 22% for predicting no change", "least_change_taken_as_resolved": "4%"}, "mean coordination number": {"bar": "missed, with an error in a change of 13% (15% among films), against a bar of 10% and 69% for predicting no change", "least_change_taken_as_resolved": "17%"}}, "failed": {"Tauc gap, between like materials": "an error in a change of 29%, against a bar of 9% and 24% for predicting no change"}}, "atoms_in_the_cell": {"Ge": 35, "S": 53, "Sn": 12}, "density_g_per_cm3": 3.764, "youngs_modulus_gpa": 26.93, "mean_coordination": 2.88, "mean_bond_length_angstrom": 2.416, "formation_energy_ev_per_atom": -0.247, "static_dielectric_constant": 17.586, "refractive_index": 2.975, "tauc_gap_ev": 1.36, "bulk_modulus_gpa": 19.79, "shear_modulus_gpa": 10.576, "electronic_dielectric_constant": 8.686, "hse06_gap_between_levels_at_gamma_ev": 0.956, "failures": [], "structure_from_the_learned_potential": {"cubic_cell_side_angstrom": 13.539, "positions_angstrom": {"Ge": [[13.516, 7.899, 4.062], [3.531, 8.744, 6.271], [5.429, 3.452, 12.084], [1.51, 5.463, 12.888], [13.297, 1.275, 7.46], [1.819, 9.435, 9.215], [0.285, 3.569, 10.151], [4.647, 10.684, 0.381], [9.625, 3.321, 10.846], [6.04, 6.903, 8.377], [10.91, 4.474, 7.964], [8.359, 2.319, 0.68], [2.44, 1.979, 7.617], [10.34, 0.805, 3.178], [9.312, 12.884, 1.287], [8.704, 8.973, 11.012], [6.596, 7.273, 4.689], [4.562, 4.199, 6.084], [0.193, 12.98, 1.932], [1.555, 10.674, 4.433], [1.284, 8.071, 7.172], [3.343, 3.698, 0.178], [10.367, 1.259, 5.732], [7.549, 0.376, 9.884], [10.334, 6.242, 4.048], [8.684, 5.631, 11.886], [2.833, 0.053, 13.208], [2.47, 13.142, 9.774], [5.148, 0.769, 6.377], [3.439, 5.296, 10.093], [5.799, 12.636, 11.148], [9.171, 8.032, 0.785], [7.289, 0.177, 7.439], [10.007, 12.011, 8.26], [12.726, 11.367, 10.088]], "S": [[11.479, 13.124, 6.898], [0.098, 9.288, 10.751], [2.374, 3.437, 5.62], [1.596, 12.367, 11.856], [11.086, 6.488, 6.461], [9.619, 13.114, 10.185], [6.719, 6.462, 2.619], [9.391, 2.88, 2.646], [5.415, 1.224, 4.237], [10.278, 5.967, 0.045], [11.911, 2.914, 6.329], [1.915, 6.66, 10.928], [1.124, 11.58, 8.541], [1.843, 1.927, 0.371], [7.491, 7.556, 12.601], [8.49, 1.961, 6.743], [4.294, 7.19, 4.741], [7.52, 2.564, 10.314], [0.664, 12.649, 4.211], [7.302, 0.424, 1.018], [10.482, 9.298, 12.658], [3.385, 9.172, 12.902], [7.293, 6.014, 6.415], [4.491, 11.748, 9.555], [3.633, 4.118, 2.461], [3.619, 10.737, 5.233], [1.52, 9.178, 2.762], [5.566, 9.544, 2.042], [11.082, 10.155, 8.7], [12.479, 1.336, 2.742], [13.099, 5.146, 8.739], [11.397, 8.305, 3.212], [9.622, 6.952, 10.055], [6.971, 4.039, 0.382], [4.619, 0.743, 12.053], [0.32, 7.086, 0.403], [10.052, 2.111, 12.798], [5.373, 9.01, 7.517], [8.17, 11.698, 7.021], [13.178, 4.198, 12.206], [6.452, 11.087, 12.632], [4.933, 2.586, 7.766], [5.248, 5.684, 11.282], [7.791, 9.094, 4.87], [12.855, 1.615, 9.732], [3.576, 12.359, 1.407], [3.844, 5.855, 7.9], [12.105, 11.299, 1.804], [3.069, 0.029, 6.525], [0.087, 9.618, 5.837], [2.556, 3.267, 10.417], [12.214, 5.051, 3.526], [8.688, 10.951, 2.293]], "Sn": [[4.132, 7.318, 2.046], [6.588, 11.184, 3.854], [11.767, 3.684, 1.403], [0.261, 5.596, 5.89], [2.878, 1.693, 3.674], [12.085, 6.881, 11.788], [10.745, 10.769, 3.95], [0.872, 9.731, 13.392], [4.39, 9.198, 10.25], [6.178, 3.889, 3.144], [11.147, 11.884, 12.966], [9.141, 7.951, 7.465]]}}, "structure_relaxed_by_dft": {"cubic_cell_side_angstrom": 13.571, "positions_angstrom": {"Ge": [[0.114, 7.802, 3.903], [3.563, 8.854, 6.252], [5.52, 3.417, 12.001], [1.59, 5.482, 13.194], [13.444, 1.436, 7.788], [1.802, 9.421, 9.157], [0.318, 3.74, 10.393], [4.69, 10.692, 0.288], [9.778, 3.459, 10.856], [5.975, 6.951, 8.388], [11.039, 4.766, 8.219], [8.444, 2.314, 0.622], [2.368, 2.323, 7.306], [10.191, 0.583, 3.169], [9.377, 12.883, 1.092], [8.805, 8.826, 11.147], [6.559, 7.205, 4.635], [4.612, 4.59, 5.617], [0.185, 13.019, 2.015], [1.478, 10.726, 4.519], [1.399, 7.881, 7.153], [3.375, 3.574, 0.15], [10.409, 1.526, 5.625], [7.526, 0.488, 9.844], [10.348, 6.382, 4.345], [8.759, 5.352, 12.425], [2.745, 13.54, 13.204], [2.39, 13.178, 9.794], [5.033, 0.881, 6.351], [3.435, 5.461, 10.271], [5.759, 12.775, 11.12], [9.216, 7.959, 0.987], [7.176, 0.284, 7.407], [9.935, 12.168, 8.089], [12.744, 11.394, 10.014]], "S": [[11.39, 13.293, 6.84], [0.069, 9.326, 10.731], [2.022, 3.166, 5.164], [1.498, 12.294, 11.896], [11.27, 6.764, 6.648], [9.551, 13.125, 10.12], [6.774, 6.243, 2.643], [9.388, 2.802, 2.609], [5.344, 0.911, 4.158], [10.405, 5.911, 0.344], [12.237, 3.197, 6.821], [1.975, 6.758, 11.32], [1.118, 11.561, 8.509], [1.747, 1.865, 0.272], [7.623, 7.353, 12.699], [8.375, 1.995, 6.613], [4.315, 7.484, 4.494], [7.62, 2.695, 10.272], [0.464, 12.647, 4.331], [7.356, 0.405, 0.666], [10.527, 9.214, 12.829], [3.381, 9.239, 12.852], [6.811, 5.778, 6.35], [4.455, 11.82, 9.538], [3.65, 3.91, 2.402], [3.523, 10.92, 5.365], [1.629, 9.329, 2.773], [5.81, 9.463, 1.761], [11.023, 10.269, 8.506], [12.404, 1.225, 2.827], [13.125, 5.471, 9.182], [11.443, 8.261, 3.193], [9.942, 7.033, 10.085], [7.139, 4.105, 0.18], [4.494, 0.78, 12.054], [0.402, 7.062, 0.71], [10.212, 2.197, 12.819], [5.425, 9.085, 7.475], [8.022, 11.812, 6.981], [13.281, 4.269, 12.477], [6.455, 11.175, 12.531], [4.829, 2.93, 7.317], [5.335, 5.67, 11.376], [7.891, 8.933, 4.824], [12.949, 1.77, 10.044], [3.633, 12.354, 1.365], [3.693, 6.161, 8.196], [12.143, 11.314, 1.717], [2.978, 0.158, 6.774], [0.087, 9.452, 5.778], [2.566, 3.39, 10.382], [12.055, 4.875, 3.821], [8.753, 10.958, 2.213]], "Sn": [[4.466, 7.207, 1.823], [6.668, 10.99, 3.798], [11.777, 3.528, 1.524], [0.248, 5.081, 5.722], [2.824, 1.508, 3.34], [12.231, 6.922, 11.748], [10.79, 10.75, 3.889], [0.866, 9.662, 0.056], [4.379, 9.26, 10.217], [6.1, 3.464, 3.466], [11.167, 11.766, 12.906], [9.428, 8.176, 7.817]]}}, "run_times": ["melt and quench on a learned NEP in LAMMPS, and an anneal on PET-MAD-S 1.6, 6 runs (100 atoms): 1,233 to 1,385 s each on 4 vCPUs (Intel Xeon).", "r²SCAN+rVV10 relaxation in VASP, 6 runs (100 atoms): 643 to 1,353 s each on 16 vCPUs (AMD EPYC).", "r²SCAN response to a field in VASP, 4 runs (100 atoms): 1,093 to 2,224 s each on 16 vCPUs (AMD EPYC, Intel Xeon).", "r²SCAN+rVV10 force constants in VASP, 4 runs (100 atoms): 337 to 765 s each on 16 vCPUs (AMD EPYC, Intel Xeon).", "r²SCAN+rVV10 elastic constants in VASP, 6 runs (100 atoms): 909 to 1,121 s each on 16 vCPUs (AMD EPYC, Intel Xeon).", "HSE06 levels in VASP, 4 runs (100 atoms): 138 to 397 s each on 16 vCPUs (AMD EPYC).", "r²SCAN optical spectrum in VASP, 4 runs (100 atoms): 415 to 881 s each on 16 vCPUs (AMD EPYC, Intel Xeon)."]}